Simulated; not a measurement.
{"formula": "Sr8As5P", "space_group": "I-4", "property": "relaxed structure and formation energy", "method": {"name": "r²SCAN+rVV10", "program": "dft"}, "notes": ["A learned potential took the relaxation's first steps, and DFT finished it. No distortion of lower symmetry was looked for, except any that an order of spins or orbitals brings, so the crystal may be unstable against one.", "The hull is built from a list of measured and predicted phases of these elements, in the same method. Most of those were relaxed by a learned potential and then loosely by DFT, which in a few left the potential's cell as it was.", "The states at the Fermi level are averaged over about 0.1 eV.", "A label such as Sr1 counts that element's sites, in the structure's order.", "Our list of phases has no other structure of this formula, so none was compared."], "values": {"formation_energy_eV_per_atom": -1.307, "energy_above_hull_meV_per_atom": 49, "cohesive_energy_eV_per_atom": 3.76, "band_gap_eV": 0.0, "states_at_fermi_level_per_eV_per_atom": 0.88, "unenhanced_sommerfeld_coefficient_mJ_per_K2_per_mol_of_atoms": 2.08, "density_g_per_cm3": 4.45, "volume_Å3_per_atom": 29.47, "magnetic_order": "none", "dimensions_of_bonding": 3, "is_polar": false, "nearest_neighbours_Å": {"Sr–P": 3.08, "Sr–As": 3.12}, "neighbours": {"Sr1": "1 P at 3.08 Å and 5 As at 3.12 to 3.42 Å [SrPAs₅ octahedron, angles 80 to 108°]", "Sr2": "5 As at 3.12 to 3.38 Å and 1 P at 3.37 Å [SrAs₅P octahedron, angles 81 to 108°]", "As1": "8 Sr (4 at 3.13 and 4 at 3.40 Å)", "As2": "8 Sr at 3.12 to 3.42 Å", "P": "8 Sr (4 at 3.08 and 4 at 3.37 Å)"}, "shortest_distances_of_other_pairs_Å": {"Sr–Sr": 3.59}, "lowest_mixture_of_other_formulas": [{"formula": "Sr4As3", "space_group": "Pbam", "share_of_atoms": 0.75, "formation_energy_eV_per_atom": -1.366, "structure_is_from": "the Materials Project"}, {"formula": "Sr5P4", "space_group": "Cmce", "share_of_atoms": 0.161, "formation_energy_eV_per_atom": -1.302, "structure_is_by_analogy": true}, {"formula": "Sr3As2", "space_group": "Pnma", "share_of_atoms": 0.089, "formation_energy_eV_per_atom": -1.357, "structure_is_by_analogy": true}], "energy_above_that_mixture_meV_per_atom": 49}, "structure": {"cell": {"a": 9.372, "c": 9.395}, "sites": [["Sr", "8g", 0.069, 0.1838, 0.3043], ["Sr", "8g", 0.0705, 0.3218, 0.9471], ["As", "2a", 0, 0, 0], ["As", "8g", 0.1245, 0.2505, 0.6257], ["P", "2c", 0, 0.5, 0.25]], "relaxed_in": "r²SCAN+rVV10", "before_relaxation": {"source": "a calculated one from the Alexandria database", "space_group": "I-4", "cell": {"a": 9.466, "c": 9.501}, "sites": [["Sr", "8g", 0.0672, 0.1858, 0.3054], ["Sr", "8g", 0.0694, 0.3207, 0.9458], ["As", "2a", 0, 0, 0], ["As", "8g", 0.1242, 0.2507, 0.6258], ["P", "2c", 0, 0.5, 0.25]]}}, "notes_on_the_results": {"notes": ["Through its 5 As and 1 P, each Sr shares faces with 5 Sr, edges with 6 Sr, and corners with 15 Sr (Sr–P/As–Sr 131 to 162°).", "The formation energy is relative to fcc Sr (ferromagnetic in r²SCAN+rVV10, unlike the real metal; the moments lower that metal by about 8 meV per Sr atom), grey As and black P (measured enthalpies usually start from red P or else from white P, which lies higher).", "No lower state came from starting with parallel or opposed spins.", "Its Fermi level lies about 0.5 eV below a gap of about 1.9 eV, with 2 holes between them for every 14 atoms."], "on_the_method": {"known_error": "On compounds with a large volume per atom in our tests, it missed measured formation enthalpies by 0.06 eV per atom and volumes by 1.7% on average. Its competing phases and elements may have used any of our builds. Put on one zero, their energies agreed within 0.13 meV per atom in nine of ten, but about one magnetic run in fifty ended in another state."}}, "run_times": {"relaxation_and_ground_state": ["The learned potential PET-MAD, first guess at the structure, which DFT may not use (14 atoms): 14 s on 4 vCPUs (AMD EPYC).", "r²SCAN+rVV10 single point, 2 runs (14 atoms): 20 s (96 k-points, light settings) and 29 s (3×3×3 k-mesh, spin-polarised) on 4 vCPUs (AMD EPYC).", "r²SCAN+rVV10 single point, 9 runs: from 10 s (14 atoms, 96 k-points, spin-polarised, light settings) to 32 s (28 atoms, 48 k-points, spin-polarised, light settings) on 16 vCPUs (AMD EPYC), summing to 3.1 min.", "r²SCAN+rVV10 relaxation (14 atoms, 96 k-points, 4 steps): 14 s on 16 vCPUs (AMD EPYC).", "r²SCAN+rVV10 single point with band energies (14 atoms, 108 k-points, bands at 89 k-points): 26 s on 16 vCPUs (AMD EPYC).", "Together these used 64 vCPU-minutes."]}}